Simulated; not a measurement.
{"formula": "CaZrIr2", "space_group": "P4/mmm", "property": "optical response and colour of a metal", "method": {"name": "r²SCAN", "program": "dft", "known_error": "In our tests on 21 metals, its reflectance near 633 nm missed the measured one by 4 percentage points in the median, but by 19 to 28 in copper, TiN and AuAl₂, and in an earlier test by 38 in VN."}, "notes": ["The spectrum is that of independent particles, without local fields or spin–orbit coupling. The free electrons' damping isn't calculated, but taken as 0.1 eV. The transitions between bands are smeared by 0.1 eV, and their lifetimes, which would smooth peaks and dips, are left out.", "A reflectance is a flat surface's at normal incidence, and the colour is that of its mirror reflection in daylight. They and ε are means over polarisations. The film is free-standing and has that mean ε, and the sunlight is AM1.5G. The sphere is far smaller than the wavelength, and a value for a range is a mean over photon energy. The dip is the lowest clear local minimum from 390 to 750 nm, and its place is only rough.", "The lowest plasmon is taken as the first energy at which ε₁ rises through zero with an ε₂ under 2, or under 5 if that zero is sharp. The strongest peak of energy loss can lie far higher. Over 8 eV ε₁ often grazes zero, so the plasmon can be many eV wide, and another zero could have counted. Its energy hasn't been tested against measurement."], "structure": {"cell": {"a": 3.243, "c": 7.16}, "sites": [["Ca", "1a", 0, 0, 0], ["Zr", "1b", 0, 0, 0.5], ["Ir", "2h", 0.5, 0.5, 0.2823]], "relaxed_in": "r²SCAN", "starting_structure": "a calculated one from the Alexandria database"}, "values": {"unscreened_plasma_energy_of_free_electrons_eV": 5.28, "least_unscreened_plasma_energy_over_polarisations_eV": 4.95, "polarisation_of_plasmon_and_onset": "along c", "lowest_plasmon_eV": 12.34, "interband_onset_eV": null, "reflectance_percent": {"450 nm": 39, "550 nm": 48, "633 nm": 57, "650 nm": 58}, "permittivity_at_633_nm": {"ε1": -5.2, "ε2": 14}, "dip_in_reflectance": {"wavelength_nm": 430, "reflectance_percent": 37}, "interband_ε2": {"0.5 eV": 48, "0.75 eV": 43, "1 eV": 47, "1.25 eV": 33, "1.5 eV": 19, "2 eV": 13, "3 eV": 10, "5 eV": 15}, "plasmonic_quality_−ε1/ε2_at_633_nm": 0.37, "colour_CIELAB": {"L*": 76, "a*": 4, "b*": 12, "C*": 13}, "sunlight_absorbed_by_an_opaque_piece_percent": 40, "daylight_through_a_10_nm_film_percent": 36, "width_of_hyperbolic_range_eV": 0.0, "absorption_of_a_small_sphere_in_water_um2_per_um3": {"400 to 700 nm": 20, "700 to 1350 nm": 5.0}, "mean_interband_ε2_from_800_to_2500_nm": 39}, "ground_state": {"method": "r²SCAN", "program": "dft", "energy_above_hull_meV_per_atom": 11, "magnetic_order": "none"}, "notes_on_the_results": {"notes": ["The free electrons' plasma energy is 5.28 eV (4.9 across c and 5.9 along c). The plasmon is given for light polarised along c, where the crystal conducts best. That polarisation's ε₁ first rises through zero at 2.50 eV, but with an ε₂ of 8.9 that is too damped to count as a plasmon. The lowest zero that is sharp, or has little loss, is the plasmon at 12.34 eV.", "Up to 8 eV, the mean ε₂ of the transitions between bands has local peaks of 50 at 0.6 eV, 14 at 3.8 eV and 15 at 5.0 eV. For light polarised along c, the ε₂ of the transitions between bands is already over 1 at 0.3 eV, the lowest energy that is looked at, so no onset is given. A clear window, in which it stays under 1 just above the plasmon, is looked for only where the plasmon lies under 5 eV.", "At 633 nm, depending on the polarisation, it reflects 58% across c and 55% along c, a contrast of 3 points.", "The absorption of a small sphere of it in water has no strong, clear peak between 0.5 and 5 eV. The sphere's plasmon needs ε₁ near −3.5 and a small ε₂.", "From 3.92 eV to 4.15 eV, ε₁ is negative for one polarisation and positive for another, and that is the widest of several such stretches. But to count as hyperbolic it has to be larger in size than ε₂ in both, and no such range is 0.05 eV wide. Within that stretch it comes nearest at 4.04 eV, where ε is −0.58 + 13i across c and 4.0 + 8.4i along c."]}, "run_times": {"this_property": ["r²SCAN single point with independent-particle optics (4 atoms, 768 k-points, 192-point k-mesh for the optics, 72 bands, k·p interpolation between the k-points): 36 s on 4 vCPUs (AMD EPYC)."]}}